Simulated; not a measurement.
{"formula": "Li6SnI8", "space_group": "Fm-3m", "property": "refractive index and optical absorption", "method": {"name": "r²SCAN+rVV10 by independent particles, moved to HSE06's gap, without excitons, local fields, phonons or spin–orbit coupling", "program": "dft", "known_error": "In our tests on 54 crystals with direct gaps over 1.2 eV, it missed the refractive index measured below the gap by 3% on average, while Abbe numbers were about a quarter too high, and absorption near the edge was often only half the measured."}, "notes": ["The onsets share the error of HSE06's gap. In our tests on 31 oxides and halides of Zn, Cd, Ga, In, Ge, Sn or Sb, HSE06's gap was nearly always narrower than the measured one, by 0.55 eV on average.", "The remaining notes are on the crystal's structure and ground state.", "The gap of a halide in r²SCAN+rVV10 is typically 25 to 35% too narrow, by our tests."], "caution": "Some of these results are doubtful; see the notes after them.", "values": {"refractive_index_at_long_wavelengths": 2.18, "electronic_permittivity": 4.76, "refractive_index_at_589_nm": 2.3, "abbe_number": 13, "onset_of_direct_absorption_at_1_per_μm_eV": 3.42, "onset_above_band_gap_eV": 0.35, "onset_of_direct_absorption_at_10_per_μm_eV": 3.51, "direct_absorption_at_589_nm_per_μm": 0, "efficiency_of_an_ideal_solar_cell_0.5_μm_thick_by_direct_absorption_percent": 1.4}, "structure": {"cell": {"a": 12.088}, "sites": [["Li", "24d", 0, 0.25, 0.25], ["Sn", "4a", 0, 0, 0], ["I", "8c", 0.25, 0.25, 0.25], ["I", "24e", 0.2587, 0, 0]], "relaxed_in": "r²SCAN+rVV10", "starting_structure": "a calculated one from the Alexandria database"}, "ground_state": {"method": "r²SCAN+rVV10", "program": "dft", "energy_above_hull_meV_per_atom": 11, "magnetic_order": "none"}, "notes_on_the_results": {"notes": ["Every transition is moved up by 0.41 eV, which makes the least direct gap 3.42 eV, as in HSE06. The band gap in HSE06 is 3.08 eV, and without phonons nothing is absorbed between the two.", "The transition across r²SCAN+rVV10's least direct gap, at L, is allowed: its Kane energy 2|p|²/m is 1.87 eV, as a mean over polarisations.", "Up to 10 eV, the mean ε₂, smoothed by 0.1 eV, has peaks of 2.8 at 3.7 eV, 3.7 at 4.2 eV, 5.3 at 5.3 eV and 11 at 7.0 eV.", "Sunlight (AM1.5G) offers 1.5 mA/cm² above the band gap of 3.08 eV, of which a film 500 nm thick on a mirror, with no reflection at its front, absorbs 0.6 by direct transitions. With only the radiative loss of a perfect absorber with that gap, a film's efficiency would be 1.4%. With so indirect a gap a real film also absorbs with a phonon's help, as silicon does, and could be far more efficient.", "Spin–orbit coupling, which is left out, narrows the least direct gap by 0.10 eV, and may move the onsets by as much."]}, "run_times": {"this_property": ["HSE06 single point with band energies (15 atoms, 3×3×3 k-mesh, bands at 3 k-points): 27 s on 16 vCPUs (Intel Xeon).", "r²SCAN+rVV10 single point with independent-particle optics (15 atoms, 4×4×4 k-mesh, 162 bands, k·p interpolation between the k-points): 81 s on 4 vCPUs (Intel Xeon).", "r²SCAN+rVV10 single point with independent-particle optics (15 atoms, 4×4×4 k-mesh, 1 k-point for the optics, 33 empty bands): 41 s on 4 vCPUs (Intel Xeon).", "Together these used 15 vCPU-minutes."]}}